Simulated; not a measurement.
{"formula": "Sr2V0.467Co0.533O4", "space_group": "I4/mmm", "property": "random alloy", "of": {"alloy": "Sr2V1-xCoxO4", "x": 0.533}, "method": {"name": "r²SCAN+U (U = 2.3 eV on Co and 1 eV on V) on a special quasirandom cell of 105 atoms, at 0 K and without the entropy of mixing; the gap is HSE06's without spin–orbit coupling, from that cell's highest filled level to its lowest empty one", "program": "The DFT code, and icet 4.0 for the arrangement", "known_error": "In our tests on 44 magnetic insulators of 3d metals, HSE06 missed the measured gap, mostly an edge of absorption, by 0.7 eV on average, and was usually too wide."}, "notes": ["The gap is that of one small arrangement, whose outermost levels may lie on a few atoms, so it can differ in a larger cell.", "In our tests two codes' mixing energies differed by up to 1.3 meV per atom, which here would be 0.04 eV in the interaction parameter.", "HSE06 can hold up the moments of an open d shell, and open a false gap in a compound that is really a metal, or make a real gap far too wide.", "r²SCAN+U can choose the wrong magnetic order for an end member, or give one to a crystal that really has none.", "The cell has only 15 shared sites, so it is a rough stand-in for a random alloy.", "The distances are means over each shared site's 6 nearest atoms.", "The formation energy is relative to fcc Sr (ferromagnetic in r²SCAN, unlike the real metal; the moments lower that metal by about 8 meV per Sr atom), Co's fitted energy, V's fitted energy and O₂'s fitted energy."], "caution": "Some of these results are doubtful; see the notes after them.", "values": {"band_gap_eV": 1.26, "mixing_energy_meV_per_atom": -61.9, "interaction_parameter_eV_per_shared_site": -1.74, "formation_energy_eV_per_atom": -2.677, "net_spin_moment_μB_per_atom": 0.3, "mean_sizes_of_spin_moments_in_atomic_spheres_μB": {"Co": 2.93, "O": 0.09}, "density_g_per_cm3": 5.23, "volume_Å3_per_atom": 13.35, "volume_above_vegards_law_percent": 0.8, "mean_nearest_neighbour_distances_Å": {"V–O": 1.89, "Co–O": 1.99}}, "structure": {"cell": {"a": 3.885, "c": 12.377}, "sites": [["Sr", "4e", 0, 0, 0.3576], [{"V": 0.467, "Co": 0.533}, "2a", 0, 0, 0], ["O", "4c", 0, 0.5, 0], ["O", "4e", 0, 0, 0.1565]], "relaxed_in": "r²SCAN+U", "starting_structure": "one between the relaxed Sr2VO4 and Sr2CoO4, both begun in the structure of Sr2VO4, which is a measured one from the Crystallography Open Database"}, "ground_state": {"method": "r²SCAN+U", "program": "dft", "energy_above_hull_meV_per_atom": 46}, "notes_on_the_results": {"notes": ["One of its two starts of the spins gave no result, and may have been far lower, so its energies are only upper limits.", "By a learned potential, Sr2CoO4 would distort in this structure and gain 7 meV per atom. Its energy and volume leave that out, while the alloy's cell was free to distort, so the mixing energy may be too low, and the departure from Vegard's law may be the distortion's.", "Among measured and predicted phases the hull is of Sr3V2O8 (R-3m), Sr3Co2O6 (R-3c), SrO (Fm-3m) and Sr6Co5O15 (R3), and lies 108 meV per atom below the end members in this structure, from which the mixing energy is taken.", "The cell's spins were started in the ferromagnetic order that was found for Sr2CoO4, with its ions' orbitals filled as in the end members. Another cell, which was started in Sr2VO4's order, gave no result. No other start was tried, so a lower state may exist, and a real alloy's spins may be disordered. The mixing energy is taken from each end member's own lowest state, which for Sr2VO4 is antiferromagnetic.", "A U can give moments to a compound with one d electron that really has none, as it does the metal SrVO₃, and VO₂, whose ions really pair. An end member here has similarly small moments, so the alloy's values may share that doubt.", "The structure is the supercell's average, in Sr2VO4's symmetry, and the atoms lie up to 0.13 Å from its sites. A learned potential took the relaxation's first steps, and DFT finished it."]}, "run_times": {"this_property": ["r²SCAN+U single point, 20 runs: from 5 s (7 atoms, 100 k-points, spin-polarised) to 1.9 min (14 atoms, 256 k-points, spin-polarised) on 4 vCPUs, summing to 7.6 min.", "r²SCAN+U single point (14 atoms, 144 k-points, spin-polarised, light settings): 7 s on 16 vCPUs (AMD EPYC).", "r²SCAN+U single point (14 atoms, 50 k-points, spin-polarised): 3 s on one H100 GPU.", "r²SCAN+U search for the lowest filling of the orbitals, 7 runs (spin-polarised, light settings): from 4 s to 21 min (both of those: 14 atoms, 3×3×3 k-mesh) on 4 vCPUs, summing to 29 min.", "r²SCAN+U relaxation, 2 runs (spin-polarised): 24 s (7 atoms, 243 k-points, 7 steps) and 77 s (14 atoms, 120 k-points, 16 steps) on 4 vCPUs (Intel Xeon).", "r²SCAN+U relaxation, 2 runs (14 atoms, spin-polarised): 4 s (120 k-points, 3 steps) and 4 s (200 k-points, 6 steps) on one H100 GPU.", "r²SCAN+U relaxation, 2 runs (14 atoms, spin-polarised): 17 s (200 k-points, 2 steps) and 40 s (120 k-points, 14 steps) on 16 vCPUs (AMD EPYC).", "r²SCAN+U single point (14 atoms, 48 k-points, spin-polarised): 49 s on 4 vCPUs (Intel Xeon Platinum 8375C).", "r²SCAN+U single point with band energies, 3 runs (14 atoms, 200 k-points, spin-polarised): from 22 s (bands at 17 k-points) to 68 s (bands at 128 k-points) on 4 vCPUs (Intel Xeon), summing to 2.1 min.", "The learned potential PET-OMat, first guess at the structure, which DFT may not use (7 atoms): 13 s on 4 vCPUs (AMD EPYC).", "r²SCAN+U single point, 15 runs: from 6 s (7 atoms, 100 k-points, spin-polarised) to 20 s (7 atoms, 972 k-points, spin-polarised) on 4 vCPUs (AMD EPYC), summing to 2.5 min.", "r²SCAN+U single point, 5 runs (spin-polarised): from 8 s (14 atoms, 144 k-points, light settings) to 62 s (28 atoms, 400 k-points) on 16 vCPUs (AMD EPYC), summing to 2.0 min.", "r²SCAN+U single point (105 atoms, 80 k-points, spin-polarised): 23 min on 32 vCPUs (AMD EPYC).", "r²SCAN+U relaxation, 2 runs (spin-polarised): 11 s (7 atoms, 400 k-points, 6 steps) and 45 s (28 atoms, 120 k-points, 5 steps) on 16 vCPUs (AMD EPYC).", "r²SCAN+U relaxation (105 atoms, 36 k-points, spin-polarised, 6 steps): 13 min on 32 vCPUs (AMD EPYC).", "r²SCAN+U single point with band energies, 2 runs (7 atoms, 1,600 k-points, spin-polarised): 11 s (bands at 25 k-points) and 15 s (bands at 210 k-points) on 16 vCPUs (AMD EPYC).", "r²SCAN+U single point with band energies, 2 runs (105 atoms, 80 k-points, spin-polarised): 27 min (bands at 75 k-points) and 33 min (bands at 107 k-points) on 32 vCPUs (AMD EPYC).", "The learned potential PET-OMat, relaxations of the shaken end members, with the choice of their supercell, 2 runs: 67 s (105 atoms) and 77 s (112 atoms) on 4 vCPUs (Intel Xeon).", "icet and the learned potential PET-OMat, search for a special quasirandom structure, and its relaxation to start DFT from, 2 runs: 56 s (105 atoms) and 3.2 min (112 atoms) on 4 vCPUs (AMD EPYC).", "r²SCAN+U relaxation, unconverged (105 atoms, 36 k-points, spin-polarised, 6 steps): 29 min on 16 vCPUs (AMD EPYC).", "r²SCAN+U relaxation, with its SCF unconverged, 2 runs (112 atoms, 48 k-points, spin-polarised): 2.4 to 4.8 h each on 32 vCPUs (AMD EPYC).", "r²SCAN+U relaxation, out of memory (112 atoms, 48 k-points, spin-polarised): 22 s on 32 vCPUs (AMD EPYC).", "HSE06 single point with band energies, 2 runs (105 atoms, 4 k-points, bands at 3 k-points, spin-polarised): 11 to 14 min each on 32 vCPUs (AMD EPYC).", "PBEsol+U single point, 2 runs (105 atoms, 4 k-points, spin-polarised): 70 to 92 s each on 16 vCPUs (AMD EPYC).", "PBEsol+U search for the lowest filling of the orbitals (105 atoms, 4 k-points, spin-polarised, light settings): 60 min on 16 vCPUs (AMD EPYC).", "Together these used 323 vCPU-hours and 11 s of an H100.", "Its runs, timed or not, include those on its pure end members."]}}